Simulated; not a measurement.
{"material": "amorphous Sn₀.₆Sr₀.₄O₁.₆ on 4H-SiC", "family": "amorphous insulators on GaN and silicon carbide", "design": {"channel": "4H-SiC", "host": "Sn", "guest": "Sr", "share": 0.4, "nitrogen": 0}, "what": "one periodic stack of amorphous Sn₀.₆Sr₀.₄O₁.₆ and 4H-SiC(0001), with two interfaces", "formula": "Sn23Sr15C120H24O73Si120", "method": "Quenched from the melt with the learned potential PET-MAD, and partly relaxed in r²SCAN with the channel's inner planes held. The barriers use this stack's line-up, HSE06 edges for the channel, and dielectric-dependent PBE0 edges for the vibrating glass. The channel is two mirrored halves, whose backs are capped with hydrogen and face each other across a gap.", "check_against_measurements": {"summary": "Barriers for holes were compared with 18 photoemission values from three groups, mostly of simple oxides on GaN. A change of insulator within one group's values was 0.63 eV off, against 1.03 eV for predicting no change, but among the metal oxides alone it was hardly better than predicting no change. Barriers for electrons failed the same check (1.6 eV off, no better than no change), and oxynitrides, the interface's own dipole and the other properties are unchecked.", "properties": {"barrier for holes": {"bar": "missed, with an error in a change of 0.63 eV, where 0.5 was allowed and predicting no change gives 1.03", "least_change_taken_as_resolved": "0.65 eV"}}, "failed": {"barrier for electrons": "an error in a change of 1.63 eV, against a bar of 0.50 and 1.60 for predicting no change"}}, "known_limit": "Against 12 measured cases on GaN and SiC, ten of this method's conduction edges were within about 0.8 eV, as often high as low. MgO's was about 3 eV too low, and that of an oxide of Al and Ti 1.5 eV too high. So a change in the barrier for electrons between insulators was no better than predicting none.", "caveats": ["By our own rule, a cell is partly crystallised if its cations' strongest Bragg peak is over half a perfect crystal's. Glassy ones have 0.15 to 0.4 of it, and some lie between.", "The hybrid's gaps of these glasses can miss those of real films by about 2 eV either way. Silica's is 9.9 eV against a measured 8.9 (Afanas'ev and Stesmans, 2000), and MgO's barriers on GaN are 2.3 eV for holes and 0.1 for electrons, against a measured 1.2 and 2.8 (Supardan and colleagues, 2019)."], "quench_ps": 13.8, "partly_crystallised": false, "strongest_bragg_peak_of_the_cations": 0.351, "barriers_ev": {"electrons": -1.955, "holes": 2.978}, "r2scan_gap_at_one_k_point_ev": 0.428, "largest_force_left_ev_angstrom": 0.14, "structure_from_learned_potential": {"lattice_angstrom": [[9.228, 5.328, 0.0], [-9.228, 5.328, 0.0], [0.0, 0.0, 46.519]], "sites_fractional": [["Si", 0.0012, 0.5046, 0.5898], ["Si", 0.1663, 0.8437, 0.5893], ["Si", 0.003, 0.0052, 0.5891], ["Si", 0.1635, 0.3351, 0.5911], ["Si", 0.3389, 0.6692, 0.59], ["Si", 0.3317, 0.1679, 0.5916], ["Si", 0.5021, 0.5038, 0.5897], ["Si", 0.6683, 0.8358, 0.5881], ["Si", 0.4918, 0.9921, 0.5894], ["Si", 0.6674, 0.3366, 0.5895], ["Si", 0.8385, 0.6738, 0.5865], ["Si", 0.8337, 0.1701, 0.5901], ["C", 0.1701, 0.6724, 0.5774], ["C", 0.3331, 0.0051, 0.5751], ["C", 0.169, 0.172, 0.5762], ["C", 0.3334, 0.5003, 0.5767], ["C", 0.501, 0.8319, 0.5746], ["C", 0.4999, 0.3355, 0.577], ["C", 0.6671, 0.6683, 0.5748], ["C", 0.8346, 0.0042, 0.5759], ["C", 0.6644, 0.1667, 0.5771], ["C", 0.8343, 0.5017, 0.5753], ["C", 0.0015, 0.8396, 0.5739], ["C", 0.9992, 0.3366, 0.576], ["Si", 0.1676, 0.6679, 0.5359], ["Si", 0.3331, 0.0012, 0.5353], ["Si", 0.1674, 0.1678, 0.5357], ["Si", 0.3332, 0.4997, 0.5357], ["Si", 0.4997, 0.8327, 0.5348], ["Si", 0.4994, 0.3332, 0.5358], ["Si", 0.6662, 0.6667, 0.5347], ["Si", 0.8338, 0.001, 0.5353], ["Si", 0.6661, 0.1667, 0.5358], ["Si", 0.8334, 0.4996, 0.5349], ["Si", 0.0007, 0.835, 0.5344], ["Si", 0.9999, 0.3337, 0.5355], ["C", 0.1667, 0.5, 0.5216], ["C", 0.3333, 0.8333, 0.5216], ["C", 0.1667, 1.0, 0.5216], ["C", 0.3333, 0.3333, 0.5216], ["C", 0.5, 0.6667, 0.5216], ["C", 0.5, 0.1667, 0.5216], ["C", 0.6667, 0.5, 0.5216], ["C", 0.8333, 0.8333, 0.5216], ["C", 0.6667, 1.0, 0.5216], ["C", 0.8333, 0.3333, 0.5216], ["C", 0.0, 0.6667, 0.5216], ["C", 0.0, 0.1667, 0.5216], ["Si", 0.1667, 0.5, 0.4809], ["Si", 0.3333, 0.8333, 0.4809], ["Si", 0.1667, 1.0, 0.4809], ["Si", 0.3333, 0.3333, 0.4809], ["Si", 0.5, 0.6667, 0.4809], ["Si", 0.5, 0.1667, 0.4809], ["Si", 0.6667, 0.5, 0.4809], ["Si", 0.8333, 0.8333, 0.4809], ["Si", 0.6667, 1.0, 0.4809], ["Si", 0.8333, 0.3333, 0.4809], ["Si", 0.0, 0.6667, 0.4809], ["Si", 0.0, 0.1667, 0.4809], ["C", 0.1667, 0.6667, 0.4673], ["C", 0.3333, 0.0, 0.4673], ["C", 0.1667, 0.1667, 0.4673], ["C", 0.3333, 0.5, 0.4673], ["C", 0.5, 0.8333, 0.4673], ["C", 0.5, 0.3333, 0.4673], ["C", 0.6667, 0.6667, 0.4673], ["C", 0.8333, 0.0, 0.4673], ["C", 0.6667, 0.1667, 0.4673], ["C", 0.8333, 0.5, 0.4673], ["C", 0.0, 0.8333, 0.4673], ["C", 0.0, 0.3333, 0.4673], ["Si", 0.1667, 0.6667, 0.4267], ["Si", 0.3333, 0.0, 0.4267], ["Si", 0.1667, 0.1667, 0.4267], ["Si", 0.3333, 0.5, 0.4267], ["Si", 0.5, 0.8333, 0.4267], ["Si", 0.5, 0.3333, 0.4267], ["Si", 0.6667, 0.6667, 0.4267], ["Si", 0.8333, 0.0, 0.4267], ["Si", 0.6667, 0.1667, 0.4267], ["Si", 0.8333, 0.5, 0.4267], ["Si", 0.0, 0.8333, 0.4267], ["Si", 0.0, 0.3333, 0.4267], ["C", 1.0, 0.5, 0.4133], ["C", 0.1667, 0.8333, 0.4133], ["C", 0.0, 0.0, 0.4133], ["C", 0.1667, 0.3333, 0.4133], ["C", 0.3333, 0.6667, 0.4133], ["C", 0.3333, 0.1667, 0.4133], ["C", 0.5, 0.5, 0.4133], ["C", 0.6667, 0.8333, 0.4133], ["C", 0.5, 1.0, 0.4133], ["C", 0.6667, 0.3333, 0.4133], ["C", 0.8333, 0.6667, 0.4133], ["C", 0.8333, 0.1667, 0.4133], ["Si", 1.0, 0.5, 0.3726], ["Si", 0.1667, 0.8333, 0.3726], ["Si", 0.0, 0.0, 0.3726], ["Si", 0.1667, 0.3333, 0.3726], ["Si", 0.3333, 0.6667, 0.3726], ["Si", 0.3333, 0.1667, 0.3726], ["Si", 0.5, 0.5, 0.3726], ["Si", 0.6667, 0.8333, 0.3726], ["Si", 0.5, 1.0, 0.3726], ["Si", 0.6667, 0.3333, 0.3726], ["Si", 0.8333, 0.6667, 0.3726], ["Si", 0.8333, 0.1667, 0.3726], ["C", 0.1667, 0.6667, 0.359], ["C", 0.3333, 0.0, 0.359], ["C", 0.1667, 0.1667, 0.359], ["C", 0.3333, 0.5, 0.359], ["C", 0.5, 0.8333, 0.359], ["C", 0.5, 0.3333, 0.359], ["C", 0.6667, 0.6667, 0.359], ["C", 0.8333, 0.0, 0.359], ["C", 0.6667, 0.1667, 0.359], ["C", 0.8333, 0.5, 0.359], ["C", 0.0, 0.8333, 0.359], ["C", 0.0, 0.3333, 0.359], ["H", 0.1667, 0.6667, 0.336], ["H", 0.3333, 0.0, 0.336], ["H", 0.1667, 0.1667, 0.336], ["H", 0.3333, 0.5, 0.336], ["H", 0.5, 0.8333, 0.336], ["H", 0.5, 0.3333, 0.336], ["H", 0.6667, 0.6667, 0.336], ["H", 0.8333, 0.0, 0.336], ["H", 0.6667, 0.1667, 0.336], ["H", 0.8333, 0.5, 0.336], ["H", 0.0, 0.8333, 0.336], ["H", 0.0, 0.3333, 0.336], ["Si", 0.0016, 0.5043, 0.0008], ["Si", 0.1688, 0.8393, 0.9986], ["Si", 0.9986, 0.0103, 0.9985], ["Si", 0.1641, 0.3377, 0.9986], ["Si", 0.3399, 0.6737, 0.9979], ["Si", 0.3307, 0.1685, 0.9996], ["Si", 0.5035, 0.5051, 0.9983], ["Si", 0.6692, 0.837, 0.0001], ["Si", 0.5007, 0.0042, 0.0003], ["Si", 0.6648, 0.3349, 1.0], ["Si", 0.8334, 0.6696, 0.0005], ["Si", 0.8296, 0.1706, 0.0018], ["C", 0.1701, 0.672, 0.0124], ["C", 0.3332, 0.0029, 0.0135], ["C", 0.1659, 0.172, 0.0131], ["C", 0.3334, 0.5038, 0.0121], ["C", 0.5023, 0.8375, 0.0135], ["C", 0.4991, 0.3353, 0.013], ["C", 0.6685, 0.6706, 0.0138], ["C", 0.8332, 0.0044, 0.0141], ["C", 0.6641, 0.1703, 0.0144], ["C", 0.833, 0.502, 0.0137], ["C", 0.0012, 0.8402, 0.0121], ["C", 0.9998, 0.3372, 0.014], ["Si", 0.1679, 0.6679, 0.0535], ["Si", 0.3332, 0.0004, 0.0539], ["Si", 0.1664, 0.1677, 0.0536], ["Si", 0.3332, 0.5006, 0.0531], ["Si", 0.5002, 0.8336, 0.0538], ["Si", 0.4997, 0.3336, 0.0536], ["Si", 0.6668, 0.6671, 0.0539], ["Si", 0.8335, 0.0004, 0.0541], ["Si", 0.6658, 0.1672, 0.0544], ["Si", 0.8329, 0.5, 0.0541], ["Si", 0.0004, 0.8351, 0.0533], ["Si", 0.0005, 0.3341, 0.0542], ["C", 0.1667, 0.5, 0.0675], ["C", 0.3333, 0.8333, 0.0675], ["C", 0.1667, 1.0, 0.0675], ["C", 0.3333, 0.3333, 0.0675], ["C", 0.5, 0.6667, 0.0675], ["C", 0.5, 0.1667, 0.0675], ["C", 0.6667, 0.5, 0.0675], ["C", 0.8333, 0.8333, 0.0675], ["C", 0.6667, 1.0, 0.0675], ["C", 0.8333, 0.3333, 0.0675], ["C", 0.0, 0.6667, 0.0675], ["C", 0.0, 0.1667, 0.0675], ["Si", 0.1667, 0.5, 0.1083], ["Si", 0.3333, 0.8333, 0.1083], ["Si", 0.1667, 1.0, 0.1083], ["Si", 0.3333, 0.3333, 0.1083], ["Si", 0.5, 0.6667, 0.1083], ["Si", 0.5, 0.1667, 0.1083], ["Si", 0.6667, 0.5, 0.1083], ["Si", 0.8333, 0.8333, 0.1083], ["Si", 0.6667, 1.0, 0.1083], ["Si", 0.8333, 0.3333, 0.1083], ["Si", 0.0, 0.6667, 0.1083], ["Si", 0.0, 0.1667, 0.1083], ["C", 0.1667, 0.6667, 0.1218], ["C", 0.3333, 0.0, 0.1218], ["C", 0.1667, 0.1667, 0.1218], ["C", 0.3333, 0.5, 0.1218], ["C", 0.5, 0.8333, 0.1218], ["C", 0.5, 0.3333, 0.1218], ["C", 0.6667, 0.6667, 0.1218], ["C", 0.8333, 0.0, 0.1218], ["C", 0.6667, 0.1667, 0.1218], ["C", 0.8333, 0.5, 0.1218], ["C", 0.0, 0.8333, 0.1218], ["C", 0.0, 0.3333, 0.1218], ["Si", 0.1667, 0.6667, 0.1624], ["Si", 0.3333, 0.0, 0.1624], ["Si", 0.1667, 0.1667, 0.1624], ["Si", 0.3333, 0.5, 0.1624], ["Si", 0.5, 0.8333, 0.1624], ["Si", 0.5, 0.3333, 0.1624], ["Si", 0.6667, 0.6667, 0.1624], ["Si", 0.8333, 0.0, 0.1624], ["Si", 0.6667, 0.1667, 0.1624], ["Si", 0.8333, 0.5, 0.1624], ["Si", 0.0, 0.8333, 0.1624], ["Si", 0.0, 0.3333, 0.1624], ["C", 1.0, 0.5, 0.1758], ["C", 0.1667, 0.8333, 0.1758], ["C", 0.0, 0.0, 0.1758], ["C", 0.1667, 0.3333, 0.1758], ["C", 0.3333, 0.6667, 0.1758], ["C", 0.3333, 0.1667, 0.1758], ["C", 0.5, 0.5, 0.1758], ["C", 0.6667, 0.8333, 0.1758], ["C", 0.5, 1.0, 0.1758], ["C", 0.6667, 0.3333, 0.1758], ["C", 0.8333, 0.6667, 0.1758], ["C", 0.8333, 0.1667, 0.1758], ["Si", 1.0, 0.5, 0.2165], ["Si", 0.1667, 0.8333, 0.2165], ["Si", 0.0, 0.0, 0.2165], ["Si", 0.1667, 0.3333, 0.2165], ["Si", 0.3333, 0.6667, 0.2165], ["Si", 0.3333, 0.1667, 0.2165], ["Si", 0.5, 0.5, 0.2165], ["Si", 0.6667, 0.8333, 0.2165], ["Si", 0.5, 1.0, 0.2165], ["Si", 0.6667, 0.3333, 0.2165], ["Si", 0.8333, 0.6667, 0.2165], ["Si", 0.8333, 0.1667, 0.2165], ["C", 0.1667, 0.6667, 0.2301], ["C", 0.3333, 0.0, 0.2301], ["C", 0.1667, 0.1667, 0.2301], ["C", 0.3333, 0.5, 0.2301], ["C", 0.5, 0.8333, 0.2301], ["C", 0.5, 0.3333, 0.2301], ["C", 0.6667, 0.6667, 0.2301], ["C", 0.8333, 0.0, 0.2301], ["C", 0.6667, 0.1667, 0.2301], ["C", 0.8333, 0.5, 0.2301], ["C", 0.0, 0.8333, 0.2301], ["C", 0.0, 0.3333, 0.2301], ["H", 0.1667, 0.6667, 0.2531], ["H", 0.3333, 0.0, 0.2531], ["H", 0.1667, 0.1667, 0.2531], ["H", 0.3333, 0.5, 0.2531], ["H", 0.5, 0.8333, 0.2531], ["H", 0.5, 0.3333, 0.2531], ["H", 0.6667, 0.6667, 0.2531], ["H", 0.8333, 0.0, 0.2531], ["H", 0.6667, 0.1667, 0.2531], ["H", 0.8333, 0.5, 0.2531], ["H", 0.0, 0.8333, 0.2531], ["H", 0.0, 0.3333, 0.2531], ["O", 0.4195, 0.6442, 0.691], ["Sr", 0.2478, 0.1467, 0.8754], ["O", 0.8371, 0.177, 0.6258], ["Sr", 0.2122, 0.7357, 0.6554], ["O", 0.5345, 0.7377, 0.9036], ["Sn", 0.5212, 0.7105, 0.6517], ["O", 0.3387, 0.2641, 0.8046], ["O", 0.7975, 0.6707, 0.7744], ["O", 0.669, 0.3342, 0.964], ["O", 0.1415, 0.9158, 0.9058], ["O", 0.6632, 0.6532, 0.6711], ["O", 0.5432, 0.2366, 0.7035], ["Sr", 0.9249, 0.1798, 0.7264], ["O", 0.4623, 0.8735, 0.7968], ["O", 0.3279, 0.1651, 0.6269], ["O", 0.536, 0.2339, 0.8514], ["Sr", 0.3548, 0.3709, 0.9305], ["Sr", 0.8438, 0.9906, 0.6609], ["O", 0.7331, 0.0128, 0.916], ["O", 0.0072, 0.7529, 0.7273], ["O", 0.1739, 0.8455, 0.9632], ["Sr", 0.0361, 0.718, 0.8649], ["O", 0.2135, 0.4876, 0.7497], ["O", 0.3615, 0.8049, 0.7349], ["O", 0.3048, 0.975, 0.8314], ["Sr", 0.8994, 0.8407, 0.9282], ["O", 0.2772, 0.3991, 0.8758], ["O", 0.1092, 0.6559, 0.7774], ["Sn", 0.1966, 0.041, 0.8078], ["O", 0.296, 0.5485, 0.8044], ["O", 0.0997, 0.1052, 0.8336], ["O", 0.5423, 0.7228, 0.758], ["O", 0.6699, 0.3476, 0.6257], ["Sr", 0.3022, 0.3844, 0.6935], ["Sn", 0.5241, 0.0646, 0.825], ["O", 0.8368, 0.6612, 0.9653], ["O", 0.3185, 0.1589, 0.9648], ["O", 0.5143, 0.5109, 0.9645], ["Sr", 0.1036, 0.5877, 0.7202], ["O", 0.6678, 0.0172, 0.741], ["Sn", 0.9901, 0.3459, 0.65], ["Sr", 0.1733, 0.6637, 0.9272], ["O", 0.8512, 0.6831, 0.621], ["O", 0.6748, 0.8398, 0.9651], ["O", 0.8754, 0.3815, 0.7401], ["O", 0.0015, 0.5076, 0.6254], ["Sr", 0.8876, 0.3847, 0.7945], ["O", 0.8924, 0.6069, 0.9094], ["Sn", 0.5597, 0.3677, 0.8192], ["Sr", 0.6305, 0.1777, 0.8973], ["Sn", 0.315, 0.6859, 0.7725], ["O", 0.9689, 0.849, 0.6713], ["O", 0.3951, 0.384, 0.7492], ["Sr", 0.3789, 0.6297, 0.8543], ["O", 0.8256, 0.2527, 0.6824], ["O", 0.0758, 0.1953, 0.9068], ["O", 0.9263, 0.3374, 0.9139], ["Sn", 0.1545, 0.0182, 0.6539], ["O", 0.6922, 0.5359, 0.7235], ["O", 0.1674, 0.9849, 0.767], ["O", 0.9886, 0.0277, 0.9634], ["O", 0.1503, 0.3401, 0.626], ["Sn", 0.6782, 0.893, 0.8773], ["O", 0.7658, 0.8577, 0.7153], ["O", 0.5864, 0.2296, 0.7944], ["O", 0.5193, 0.5196, 0.6257], ["O", 0.1549, 0.8602, 0.6234], ["O", 0.8155, 0.1761, 0.9673], ["Sn", 0.923, 0.1134, 0.8244], ["O", 0.5837, 0.9076, 0.6751], ["Sn", 0.7089, 0.5326, 0.6448], ["O", 0.032, 0.2288, 0.7844], ["O", 0.4242, 0.1917, 0.9119], ["Sn", 0.7689, 0.7137, 0.8174], ["Sn", 0.5544, 0.8258, 0.7155], ["O", 0.7715, 0.5284, 0.8292], ["Sn", 0.8317, 0.4918, 0.9439], ["O", 0.7372, 0.1072, 0.8071], ["Sn", 0.8398, 0.7255, 0.7015], ["Sn", 0.5902, 0.5561, 0.7572], ["Sn", 0.6575, 0.9339, 0.7794], ["Sn", 0.7466, 0.3686, 0.7085], ["O", 0.0023, 0.8164, 0.8137], ["O", 0.0018, 0.5101, 0.9653], ["O", 0.0091, 0.0149, 0.6237], ["Sr", 0.3458, 0.0375, 0.7269], ["O", 0.2868, 0.9767, 0.678], ["O", 0.6727, 0.8358, 0.6232], ["O", 0.1238, 0.465, 0.6803], ["O", 0.8721, 0.0064, 0.8621], ["O", 0.1065, 0.1502, 0.6809], ["O", 0.5003, 0.0054, 0.965], ["Sn", 0.9559, 0.1882, 0.9395], ["Sn", 0.3115, 0.0113, 0.9354], ["O", 0.4657, 0.9561, 0.6225], ["O", 0.8352, 0.5344, 0.679], ["Sn", 0.5368, 0.8608, 0.9393], ["O", 0.8118, 0.9112, 0.7989], ["O", 0.1459, 0.3328, 0.9633], ["Sr", 0.55, 0.1215, 0.658], ["O", 0.1443, 0.5778, 0.8765], ["O", 0.5578, 0.5404, 0.8009], ["O", 0.9641, 0.3028, 0.843], ["O", 0.6472, 0.7271, 0.8489], ["Sn", 0.0132, 0.7723, 0.7698], ["O", 0.5644, 0.9781, 0.8595], ["Sn", 0.25, 0.3701, 0.7809], ["O", 0.357, 0.6913, 0.9626], ["O", 0.3995, 0.9005, 0.9157], ["O", 0.3503, 0.6618, 0.6257], ["Sn", 0.0723, 0.3612, 0.8807]]}, "structure_after_r2scan": {"lattice_angstrom": [[9.228, 5.328, 0.0], [-9.228, 5.328, 0.0], [0.0, 0.0, 46.519]], "sites_fractional": [["Si", 0.9984, 0.5003, 0.5892], ["Si", 0.1659, 0.8386, 0.5889], ["Si", 0.0022, 0.9998, 0.589], ["Si", 0.1612, 0.3303, 0.59], ["Si", 0.3381, 0.6659, 0.5902], ["Si", 0.3299, 0.165, 0.5916], ["Si", 0.5008, 0.4999, 0.5895], ["Si", 0.667, 0.8321, 0.5879], ["Si", 0.4914, 0.9895, 0.5893], ["Si", 0.6653, 0.331, 0.5892], ["Si", 0.837, 0.6696, 0.5865], ["Si", 0.8308, 0.1642, 0.5895], ["C", 0.1688, 0.6681, 0.5775], ["C", 0.3323, 0.0023, 0.5755], ["C", 0.1671, 0.1679, 0.5761], ["C", 0.3321, 0.4969, 0.5769], ["C", 0.4999, 0.8292, 0.5748], ["C", 0.4985, 0.3319, 0.5772], ["C", 0.6659, 0.6649, 0.5751], ["C", 0.834, 0.9999, 0.5761], ["C", 0.6631, 0.1629, 0.5769], ["C", 0.832, 0.4979, 0.5753], ["C", 0.0006, 0.835, 0.5741], ["C", 0.997, 0.3326, 0.5759], ["Si", 0.1676, 0.6672, 0.5357], ["Si", 0.3329, 0.0009, 0.5353], ["Si", 0.1672, 0.1669, 0.5354], ["Si", 0.3333, 0.4993, 0.5355], ["Si", 0.4995, 0.8322, 0.5348], ["Si", 0.4991, 0.3326, 0.5356], ["Si", 0.6659, 0.6661, 0.5347], ["Si", 0.8336, 0.0002, 0.5351], ["Si", 0.6658, 0.166, 0.5355], ["Si", 0.833, 0.499, 0.5348], ["Si", 0.0005, 0.8342, 0.5344], ["Si", 0.9993, 0.3329, 0.5352], ["C", 0.1667, 0.5, 0.5216], ["C", 0.3333, 0.8333, 0.5216], ["C", 0.1667, 1.0, 0.5216], ["C", 0.3333, 0.3333, 0.5216], ["C", 0.5, 0.6667, 0.5216], ["C", 0.5, 0.1667, 0.5216], ["C", 0.6667, 0.5, 0.5216], ["C", 0.8333, 0.8333, 0.5216], ["C", 0.6667, 1.0, 0.5216], ["C", 0.8333, 0.3333, 0.5216], ["C", 0.0, 0.6667, 0.5216], ["C", 0.0, 0.1667, 0.5216], ["Si", 0.1667, 0.5, 0.4809], ["Si", 0.3333, 0.8333, 0.4809], ["Si", 0.1667, 1.0, 0.4809], ["Si", 0.3333, 0.3333, 0.4809], ["Si", 0.5, 0.6667, 0.4809], ["Si", 0.5, 0.1667, 0.4809], ["Si", 0.6667, 0.5, 0.4809], ["Si", 0.8333, 0.8333, 0.4809], ["Si", 0.6667, 1.0, 0.4809], ["Si", 0.8333, 0.3333, 0.4809], ["Si", 0.0, 0.6667, 0.4809], ["Si", 0.0, 0.1667, 0.4809], ["C", 0.1667, 0.6667, 0.4673], ["C", 0.3333, 0.0, 0.4673], ["C", 0.1667, 0.1667, 0.4673], ["C", 0.3333, 0.5, 0.4673], ["C", 0.5, 0.8333, 0.4673], ["C", 0.5, 0.3333, 0.4673], ["C", 0.6667, 0.6667, 0.4673], ["C", 0.8333, 0.0, 0.4673], ["C", 0.6667, 0.1667, 0.4673], ["C", 0.8333, 0.5, 0.4673], ["C", 0.0, 0.8333, 0.4673], ["C", 0.0, 0.3333, 0.4673], ["Si", 0.1667, 0.6667, 0.4267], ["Si", 0.3333, 0.0, 0.4267], ["Si", 0.1667, 0.1667, 0.4267], ["Si", 0.3333, 0.5, 0.4267], ["Si", 0.5, 0.8333, 0.4267], ["Si", 0.5, 0.3333, 0.4267], ["Si", 0.6667, 0.6667, 0.4267], ["Si", 0.8333, 0.0, 0.4267], ["Si", 0.6667, 0.1667, 0.4267], ["Si", 0.8333, 0.5, 0.4267], ["Si", 0.0, 0.8333, 0.4267], ["Si", 0.0, 0.3333, 0.4267], ["C", 1.0, 0.5, 0.4133], ["C", 0.1667, 0.8333, 0.4133], ["C", 0.0, 0.0, 0.4133], ["C", 0.1667, 0.3333, 0.4133], ["C", 0.3333, 0.6667, 0.4133], ["C", 0.3333, 0.1667, 0.4133], ["C", 0.5, 0.5, 0.4133], ["C", 0.6667, 0.8333, 0.4133], ["C", 0.5, 1.0, 0.4133], ["C", 0.6667, 0.3333, 0.4133], ["C", 0.8333, 0.6667, 0.4133], ["C", 0.8333, 0.1667, 0.4133], ["Si", 1.0, 0.5, 0.3726], ["Si", 0.1667, 0.8333, 0.3726], ["Si", 0.0, 0.0, 0.3726], ["Si", 0.1667, 0.3333, 0.3726], ["Si", 0.3333, 0.6667, 0.3726], ["Si", 0.3333, 0.1667, 0.3726], ["Si", 0.5, 0.5, 0.3726], ["Si", 0.6667, 0.8333, 0.3726], ["Si", 0.5, 1.0, 0.3726], ["Si", 0.6667, 0.3333, 0.3726], ["Si", 0.8333, 0.6667, 0.3726], ["Si", 0.8333, 0.1667, 0.3726], ["C", 0.1667, 0.6667, 0.359], ["C", 0.3333, 0.0, 0.359], ["C", 0.1667, 0.1667, 0.359], ["C", 0.3333, 0.5, 0.359], ["C", 0.5, 0.8333, 0.359], ["C", 0.5, 0.3333, 0.359], ["C", 0.6667, 0.6667, 0.359], ["C", 0.8333, 0.0, 0.359], ["C", 0.6667, 0.1667, 0.359], ["C", 0.8333, 0.5, 0.359], ["C", 0.0, 0.8333, 0.359], ["C", 0.0, 0.3333, 0.359], ["H", 0.1667, 0.6667, 0.336], ["H", 0.3333, 0.0, 0.336], ["H", 0.1667, 0.1667, 0.336], ["H", 0.3333, 0.5, 0.336], ["H", 0.5, 0.8333, 0.336], ["H", 0.5, 0.3333, 0.336], ["H", 0.6667, 0.6667, 0.336], ["H", 0.8333, 0.0, 0.336], ["H", 0.6667, 0.1667, 0.336], ["H", 0.8333, 0.5, 0.336], ["H", 0.0, 0.8333, 0.336], ["H", 0.0, 0.3333, 0.336], ["Si", 0.9999, 0.4996, 0.0011], ["Si", 0.1679, 0.8335, 0.9987], ["Si", 0.9991, 0.0058, 0.9996], ["Si", 0.1667, 0.3351, 0.999], ["Si", 0.3398, 0.6684, 0.9988], ["Si", 0.3306, 0.1622, 0.9994], ["Si", 0.5037, 0.5014, 0.9987], ["Si", 0.6691, 0.8335, 0.0008], ["Si", 0.5002, 0.9991, 0.9999], ["Si", 0.6634, 0.3309, 0.0001], ["Si", 0.8329, 0.6702, 0.0015], ["Si", 0.8305, 0.1668, 0.0008], ["C", 0.1691, 0.667, 0.0123], ["C", 0.3331, 0.998, 0.0132], ["C", 0.1674, 0.169, 0.0129], ["C", 0.3343, 0.5002, 0.0124], ["C", 0.502, 0.8343, 0.0135], ["C", 0.498, 0.331, 0.0128], ["C", 0.6673, 0.6674, 0.0143], ["C", 0.8334, 0.0018, 0.0141], ["C", 0.6647, 0.1665, 0.0135], ["C", 0.8319, 0.5, 0.0134], ["C", 0.0023, 0.8375, 0.0125], ["C", 0.9999, 0.3334, 0.0135], ["Si", 0.1677, 0.6669, 0.0536], ["Si", 0.3332, 0.9994, 0.0538], ["Si", 0.1669, 0.1674, 0.0537], ["Si", 0.3333, 0.4998, 0.0534], ["Si", 0.5001, 0.8333, 0.054], ["Si", 0.4994, 0.3327, 0.0536], ["Si", 0.6664, 0.6666, 0.0543], ["Si", 0.8334, 0.0002, 0.0543], ["Si", 0.6659, 0.1664, 0.0542], ["Si", 0.8325, 0.4996, 0.0542], ["Si", 0.0008, 0.8347, 0.0537], ["Si", 0.0004, 0.3332, 0.0541], ["C", 0.1667, 0.5, 0.0675], ["C", 0.3333, 0.8333, 0.0675], ["C", 0.1667, 1.0, 0.0675], ["C", 0.3333, 0.3333, 0.0675], ["C", 0.5, 0.6667, 0.0675], ["C", 0.5, 0.1667, 0.0675], ["C", 0.6667, 0.5, 0.0675], ["C", 0.8333, 0.8333, 0.0675], ["C", 0.6667, 1.0, 0.0675], ["C", 0.8333, 0.3333, 0.0675], ["C", 0.0, 0.6667, 0.0675], ["C", 0.0, 0.1667, 0.0675], ["Si", 0.1667, 0.5, 0.1083], ["Si", 0.3333, 0.8333, 0.1083], ["Si", 0.1667, 1.0, 0.1083], ["Si", 0.3333, 0.3333, 0.1083], ["Si", 0.5, 0.6667, 0.1083], ["Si", 0.5, 0.1667, 0.1083], ["Si", 0.6667, 0.5, 0.1083], ["Si", 0.8333, 0.8333, 0.1083], ["Si", 0.6667, 1.0, 0.1083], ["Si", 0.8333, 0.3333, 0.1083], ["Si", 0.0, 0.6667, 0.1083], ["Si", 0.0, 0.1667, 0.1083], ["C", 0.1667, 0.6667, 0.1218], ["C", 0.3333, 0.0, 0.1218], ["C", 0.1667, 0.1667, 0.1218], ["C", 0.3333, 0.5, 0.1218], ["C", 0.5, 0.8333, 0.1218], ["C", 0.5, 0.3333, 0.1218], ["C", 0.6667, 0.6667, 0.1218], ["C", 0.8333, 0.0, 0.1218], ["C", 0.6667, 0.1667, 0.1218], ["C", 0.8333, 0.5, 0.1218], ["C", 0.0, 0.8333, 0.1218], ["C", 0.0, 0.3333, 0.1218], ["Si", 0.1667, 0.6667, 0.1624], ["Si", 0.3333, 0.0, 0.1624], ["Si", 0.1667, 0.1667, 0.1624], ["Si", 0.3333, 0.5, 0.1624], ["Si", 0.5, 0.8333, 0.1624], ["Si", 0.5, 0.3333, 0.1624], ["Si", 0.6667, 0.6667, 0.1624], ["Si", 0.8333, 0.0, 0.1624], ["Si", 0.6667, 0.1667, 0.1624], ["Si", 0.8333, 0.5, 0.1624], ["Si", 0.0, 0.8333, 0.1624], ["Si", 0.0, 0.3333, 0.1624], ["C", 1.0, 0.5, 0.1758], ["C", 0.1667, 0.8333, 0.1758], ["C", 0.0, 0.0, 0.1758], ["C", 0.1667, 0.3333, 0.1758], ["C", 0.3333, 0.6667, 0.1758], ["C", 0.3333, 0.1667, 0.1758], ["C", 0.5, 0.5, 0.1758], ["C", 0.6667, 0.8333, 0.1758], ["C", 0.5, 1.0, 0.1758], ["C", 0.6667, 0.3333, 0.1758], ["C", 0.8333, 0.6667, 0.1758], ["C", 0.8333, 0.1667, 0.1758], ["Si", 1.0, 0.5, 0.2165], ["Si", 0.1667, 0.8333, 0.2165], ["Si", 0.0, 0.0, 0.2165], ["Si", 0.1667, 0.3333, 0.2165], ["Si", 0.3333, 0.6667, 0.2165], ["Si", 0.3333, 0.1667, 0.2165], ["Si", 0.5, 0.5, 0.2165], ["Si", 0.6667, 0.8333, 0.2165], ["Si", 0.5, 1.0, 0.2165], ["Si", 0.6667, 0.3333, 0.2165], ["Si", 0.8333, 0.6667, 0.2165], ["Si", 0.8333, 0.1667, 0.2165], ["C", 0.1667, 0.6667, 0.2301], ["C", 0.3333, 0.0, 0.2301], ["C", 0.1667, 0.1667, 0.2301], ["C", 0.3333, 0.5, 0.2301], ["C", 0.5, 0.8333, 0.2301], ["C", 0.5, 0.3333, 0.2301], ["C", 0.6667, 0.6667, 0.2301], ["C", 0.8333, 0.0, 0.2301], ["C", 0.6667, 0.1667, 0.2301], ["C", 0.8333, 0.5, 0.2301], ["C", 0.0, 0.8333, 0.2301], ["C", 0.0, 0.3333, 0.2301], ["H", 0.1667, 0.6667, 0.2531], ["H", 0.3333, 0.0, 0.2531], ["H", 0.1667, 0.1667, 0.2531], ["H", 0.3333, 0.5, 0.2531], ["H", 0.5, 0.8333, 0.2531], ["H", 0.5, 0.3333, 0.2531], ["H", 0.6667, 0.6667, 0.2531], ["H", 0.8333, 0.0, 0.2531], ["H", 0.6667, 0.1667, 0.2531], ["H", 0.8333, 0.5, 0.2531], ["H", 0.0, 0.8333, 0.2531], ["H", 0.0, 0.3333, 0.2531], ["O", 0.4259, 0.614, 0.6901], ["Sr", 0.2762, 0.1274, 0.8755], ["O", 0.8315, 0.1642, 0.6256], ["Sr", 0.1979, 0.7166, 0.6561], ["O", 0.5448, 0.7121, 0.9033], ["Sn", 0.5241, 0.7006, 0.6514], ["O", 0.3346, 0.2327, 0.8146], ["O", 0.8096, 0.6441, 0.7756], ["O", 0.6669, 0.3295, 0.9637], ["O", 0.1653, 0.9044, 0.9048], ["O", 0.6759, 0.6455, 0.6709], ["O", 0.5592, 0.2105, 0.7061], ["Sr", 0.9483, 0.1512, 0.725], ["O", 0.4718, 0.8518, 0.7943], ["O", 0.3228, 0.1668, 0.6275], ["O", 0.5574, 0.1951, 0.8525], ["Sr", 0.3656, 0.3465, 0.932], ["Sr", 0.848, 0.9678, 0.6605], ["O", 0.7258, 0.9893, 0.9159], ["O", 0.015, 0.7161, 0.7274], ["O", 0.1707, 0.8328, 0.9629], ["Sr", 0.0789, 0.7159, 0.8669], ["O", 0.2219, 0.4521, 0.7543], ["O", 0.3717, 0.7708, 0.7354], ["O", 0.302, 0.9412, 0.8335], ["Sr", 0.9424, 0.8494, 0.9276], ["O", 0.2913, 0.3669, 0.8779], ["O", 0.1243, 0.6275, 0.7779], ["Sn", 0.1909, 0.0072, 0.8102], ["O", 0.3209, 0.5301, 0.8069], ["O", 0.0704, 0.0273, 0.8394], ["O", 0.5529, 0.6918, 0.7588], ["O", 0.6663, 0.3352, 0.6258], ["Sr", 0.2981, 0.3592, 0.6666], ["Sn", 0.5182, 0.0186, 0.8262], ["O", 0.8382, 0.6719, 0.9659], ["O", 0.3198, 0.1436, 0.9644], ["O", 0.5161, 0.5053, 0.9647], ["Sr", 0.1268, 0.5539, 0.721], ["O", 0.6801, 0.9865, 0.7404], ["Sn", 0.9793, 0.3351, 0.6486], ["Sr", 0.169, 0.6202, 0.9286], ["O", 0.8491, 0.6764, 0.6213], ["O", 0.6764, 0.8333, 0.9659], ["O", 0.892, 0.358, 0.7406], ["O", 0.9941, 0.4994, 0.625], ["Sr", 0.9134, 0.3722, 0.7959], ["O", 0.903, 0.5921, 0.9101], ["Sn", 0.5662, 0.3257, 0.8202], ["Sr", 0.6699, 0.181, 0.9024], ["Sn", 0.3299, 0.6567, 0.7738], ["O", 0.984, 0.8245, 0.6725], ["O", 0.4151, 0.345, 0.7586], ["Sr", 0.3944, 0.6024, 0.8579], ["O", 0.8357, 0.2353, 0.683], ["O", 0.078, 0.1544, 0.9075], ["O", 0.951, 0.3159, 0.9118], ["Sn", 0.1587, 0.9995, 0.6536], ["O", 0.6998, 0.5115, 0.7251], ["O", 0.1784, 0.9525, 0.7692], ["O", 0.9925, 0.0206, 0.9642], ["O", 0.1445, 0.3293, 0.6253], ["Sn", 0.6895, 0.8753, 0.8783], ["O", 0.778, 0.8326, 0.7161], ["O", 0.5548, 0.1703, 0.7947], ["O", 0.5147, 0.5098, 0.6265], ["O", 0.1585, 0.8514, 0.6235], ["O", 0.8222, 0.1699, 0.9657], ["Sn", 0.9328, 0.0885, 0.824], ["O", 0.5901, 0.887, 0.6769], ["Sn", 0.713, 0.5208, 0.6447], ["O", 0.0608, 0.171, 0.7851], ["O", 0.4464, 0.1712, 0.913], ["Sn", 0.7872, 0.6779, 0.8195], ["Sn", 0.5625, 0.7927, 0.7159], ["O", 0.7819, 0.4796, 0.8265], ["Sn", 0.8256, 0.5024, 0.9468], ["O", 0.758, 0.0943, 0.8043], ["Sn", 0.8478, 0.6991, 0.7019], ["Sn", 0.6016, 0.5282, 0.76], ["Sn", 0.6712, 0.9127, 0.7794], ["Sn", 0.7601, 0.3482, 0.7101], ["O", 0.0123, 0.775, 0.8138], ["O", 0.9917, 0.4993, 0.9655], ["O", 0.0109, 0.0022, 0.6239], ["Sr", 0.359, 0.0177, 0.7282], ["O", 0.2973, 0.9692, 0.6781], ["O", 0.6718, 0.8298, 0.6233], ["O", 0.1276, 0.4556, 0.6765], ["O", 0.8457, 0.0577, 0.8628], ["O", 0.1056, 0.1286, 0.6803], ["O", 0.498, 0.9934, 0.9641], ["Sn", 0.9741, 0.1792, 0.9407], ["Sn", 0.3293, 0.9915, 0.9368], ["O", 0.468, 0.9557, 0.6226], ["O", 0.8333, 0.5095, 0.6791], ["Sn", 0.5362, 0.834, 0.939], ["O", 0.8055, 0.8742, 0.8024], ["O", 0.156, 0.3319, 0.963], ["Sr", 0.5657, 0.1055, 0.6594], ["O", 0.159, 0.546, 0.8768], ["O", 0.5742, 0.5133, 0.8053], ["O", 0.0281, 0.2997, 0.8364], ["O", 0.7302, 0.7251, 0.8568], ["Sn", 0.0256, 0.74, 0.7698], ["O", 0.5392, 0.8881, 0.8535], ["Sn", 0.265, 0.3428, 0.7859], ["O", 0.3576, 0.6783, 0.9634], ["O", 0.3948, 0.8634, 0.9157], ["O", 0.3501, 0.6568, 0.6262], ["Sn", 0.0851, 0.326, 0.8792]]}, "definitions": "The barrier for holes is the channel's valence edge less the insulator's, and that for electrons is the insulator's conduction edge less the channel's. By our own rule, the glass's valence edge passes over one filled level for every 20 anions, which in oxides usually puts it 0.2 to 0.7 eV under the highest, and with nitrogen can put it further. Its conduction edge passes over up to as many empty levels that are spread over fewer than ten atoms.", "run_times": ["r²SCAN and HSE06 on the channel's crystal (8 atoms): 8 s on 16 vCPUs (Intel Xeon).", "melt, quench and vibrations of the glass with PET-MAD, 6 runs (104 atoms): 1,438 to 1,972 s each on 4 vCPUs (AMD EPYC).", "r²SCAN relaxation of the glass in the DFT code, 6 runs (104 atoms): 246 to 661 s each on 16 vCPUs (Intel Xeon).", "levels of the glass in the DFT code, once with HSE06 and twice with dielectric-dependent PBE0, 6 runs (104 atoms): 489 to 994 s each on 16 vCPUs (Intel Xeon).", "melt and quench of the insulator on the channel with PET-MAD, 10 runs (279 atoms): 1,018 to 1,504 s each on 16 vCPUs (AMD EPYC).", "r²SCAN relaxation of the stack in the DFT code, 10 runs (375 atoms): 306 to 969 s each on 16 vCPUs (Intel Xeon)."]}